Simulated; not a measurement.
{"formula": "Mg7TiH16", "space_group": "Fm-3m", "property": "Bader charges", "method": {"name": "r²SCAN, with Bader's analysis of the density", "program": "our DFT code", "known_error": "In our tests on over 100 crystals, our DFT code's and VASP's mean charges of an element differed by 0.01 e in the median, and by about 0.3 e at most, in perchlorates, where our DFT code's match a calculation with all the electrons."}, "notes": ["A Bader charge is not an oxidation state: in a salt it's usually smaller, and in an alloy it also counts how the atoms share the space.", "Our own script averages the atoms' charges, and gives any maximum of the density on a bond between two like atoms of a non-metal or metalloid to those atoms.", "Electrons between the atoms, as in an electride, count as an atom's unless the density has a maximum there.", "The remaining notes are on the crystal's structure and ground state.", "r²SCAN can give a metal moments that are too large, or that the real one lacks, and can choose the wrong order."], "values": {"mean_charges_e": {"Mg": 1.71, "Ti": 1.47, "H": -0.84}, "mean_basin_volumes_Å3": {"Mg": 5.4, "Ti": 11.1, "H": 9.7}}, "structure": {"cell": {"a": 9.353}, "sites": [["Mg", "4a", 0, 0, 0], ["Mg", "24d", 0, 0.25, 0.25], ["Ti", "4b", 0.5, 0.5, 0.5], ["H", "32f", 0.1267, 0.1267, 0.1267], ["H", "32f", 0.3793, 0.3793, 0.3793]], "relaxed_in": "r²SCAN", "starting_structure": "a calculated one from the Materials Project"}, "ground_state": {"method": "r²SCAN", "program": "our DFT code", "energy_above_hull_meV_per_atom": 82, "magnetic_order": "antiferromagnetic"}, "run_times": {"this_property": ["Our DFT code, r²SCAN single point with Bader charges (48 atoms, 512 k-points, spin-polarised): 94 s on 16 vCPUs (AMD EPYC)."]}}